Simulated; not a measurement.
{"material": "amorphous SiO₂/largely crystalline HfO₂ with an oxide layer of 75% Sr and 25% Li", "family": "dipole layers between amorphous silica and largely crystalline hafnia", "design": {"dopant": "Sr", "codopant": "Li", "share": 25}, "added_cations_1e14_per_cm2": {"Li": 1.81, "Sr": 5.44}, "method": "Learned potentials made this structure. NEP89 quenched the two films, and PET-MAD relaxed them, and then, with every mass set to 25 u, melted the middle of the stack at 5000 K, held it at 3200 K for 4.5 ps, cooled it to 1400 K in 9 ps and then to 100 K, and relaxed it. r²SCAN at 500 eV (PAW, Γ point, dipole correction) then relaxed it for up to 12 steps, towards 0.12 eV/Å. Atoms tagged 0 stayed where the potentials put them, and those tagged 2 moved as one body. The undoped stacks' and crystalline oxides' values were calculated beforehand in the DFT code, with the same PAW files. A threshold shift is the vacuum step of a blank, which is the same stack with a layer of HfO₂, less this stack's.", "check_against_measurements": "This method missed its check: for six elements, differences between mean shifts were 0.32 V off, where 0.25 was allowed and predicting no change gives 0.44. That supports a large change's direction, and not its size. The other quantities are unchecked. No measured shift was compared for Li. Measured with Sr alone, in other stacks: the most negative of five caps of unknown dose (Kirsch et al., Applied Physics Letters, 2008), whose shifts were 0.25 to 0.6 V in size (Sivasubramani et al., VLSI Symposium 2007).", "limits": "There is no silicon channel, gate metal or fixed charge, and the layer was put at the interface by hand. The potentials have no explicit long-range electrostatics. PET-MAD's energies favour large dipoles more than r²SCAN's do, so it probably exaggerates differences between layers. The slab's free faces can set its gap. The melt's height is fixed by an assumed volume for each oxide, which the added thickness mostly repeats.", "note": "This is one small glass. Its step scatters from glass to glass by 0.6 to 1.2 V, depending on the layer, so only the mean of many is a prediction. A state's shares are as the DFT code divides it among the atoms, and another division would give other shares.", "zero_of_the_shifts": "The blank only adds HfO₂ to HfO₂, which should shift nothing, yet its vacuum step lies 0.26 ± 0.05 V from that of the stack with no layer, for an unknown cause. So the zero of these shifts is unsure by about that much, and those from the blank were mostly more negative than the measured ones.", "threshold_shift_of_all_cells_V": {"mean": -1.219, "standard_error": 0.075, "cells": 128, "mean_from_the_stack_with_no_layer": -0.954}, "r2SCAN": {"vacuum_step_hafnia_less_silica_eV": -0.412, "slab_gap_eV": 4.091, "highest_filled_state_shares": {"O": 0.94, "Si": 0.0, "Hf": 0.06, "Sr": 0.0, "Li": 0.0}, "lowest_empty_state_shares": {"O": 0.63, "Si": 0.06, "Hf": 0.12, "Sr": 0.18, "Li": 0.01}, "threshold_shift_V": -0.595, "largest_force_left_eV_per_angstrom": 0.501, "dopants": {"Li": {"effective_coordination_number": 2.14, "oxygen_bond_angstrom": 1.918, "share_of_its_oxygens_on_Si": 1.0, "share_of_its_oxygens_on_Hf": 0.0}, "Sr": {"effective_coordination_number": 5.49, "oxygen_bond_angstrom": 2.54, "share_of_its_oxygens_on_Si": 0.54, "share_of_its_oxygens_on_Hf": 0.62}}, "Si_O_Si_bridges": 42, "oxygens_on_one_Si": 12, "O_O_bonds": 0}, "structure_from_the_learned_potentials": {"cell_angstrom": [10.5, 10.5, 29.0], "elements": "O Si O Si O O O O O O Si O Si O O O O Si O Si O O O Si O O Si O O O O Si Si Si O O Si O Si O O O O O O O Si Si Si O Si O Si Si O Si O O O O Si O Si Si O O O O O O Si O O Hf O O Hf Hf Hf Hf O Hf O O Hf O Hf Hf Hf Hf O Hf O O O Hf O O Hf Hf O O O O O O O O O O O Hf Hf O O O O O Hf O Hf Hf O Hf Hf O O O Hf O O O O O O O Hf O O O O O O O Sr Sr Sr O Li Li O O O O Sr Sr Sr O O", "tags": "011100111010010010100100011001100000111000110001110100000111101111111011211212222112122221111221122112222122121211212221211211122221121111121211111111111111111", "positions_angstrom": [[3.092, 1.121, 7.731], [9.78, 8.62, 11.591], [5.521, 5.862, 9.547], [5.855, 10.07, 15.352], [2.183, 6.984, 5.939], [3.866, 6.94, 7.98], [1.835, 2.209, 9.738], [9.995, 8.126, 10.054], [2.446, 0.77, 11.866], [9.058, 6.115, 8.649], [1.744, 9.952, 11.223], [5.565, 9.463, 7.572], [1.804, 0.98, 8.696], [0.279, 5.734, 10.651], [3.583, 2.873, 5.916], [0.832, 9.074, 6.578], [9.308, 2.746, 10.709], [8.568, 6.41, 7.138], [1.855, 10.118, 9.58], [7.041, 9.083, 8.134], [3.903, 4.361, 8.214], [9.712, 4.639, 12.743], [1.005, 6.893, 8.251], [4.42, 4.039, 6.699], [9.868, 6.897, 6.249], [4.036, 8.548, 18.01], [6.905, 8.476, 11.25], [9.535, 0.22, 5.57], [8.294, 2.97, 8.199], [1.007, 2.942, 12.141], [2.415, 8.579, 11.56], [8.001, 0.454, 6.102], [0.483, 0.132, 6.304], [3.167, 1.306, 6.125], [6.786, 10.088, 5.365], [8.024, 4.979, 6.516], [2.435, 5.252, 14.377], [5.322, 4.979, 12.087], [4.538, 3.691, 12.699], [7.524, 7.674, 7.38], [7.779, 2.079, 5.924], [0.487, 0.898, 7.751], [6.994, 8.902, 9.687], [9.205, 2.167, 13.362], [7.997, 10.326, 7.632], [5.934, 3.531, 6.906], [3.774, 6.914, 6.336], [7.922, 2.945, 9.847], [2.233, 2.303, 11.318], [0.202, 9.934, 11.797], [7.532, 3.424, 6.848], [3.346, 3.986, 13.833], [3.947, 5.738, 9.087], [5.308, 9.598, 5.975], [4.627, 8.132, 5.624], [0.841, 7.464, 6.727], [4.285, 0.281, 5.558], [6.865, 1.795, 10.19], [5.507, 2.722, 13.49], [10.071, 7.363, 12.587], [9.861, 3.051, 12.207], [4.343, 5.45, 5.871], [10.358, 6.671, 9.415], [6.308, 5.484, 10.885], [7.4, 4.379, 10.458], [1.532, 5.78, 13.132], [3.665, 3.025, 11.469], [2.962, 5.968, 10.256], [8.28, 9.126, 11.891], [1.712, 0.873, 5.493], [0.18, 5.873, 12.273], [7.003, 6.863, 11.429], [3.763, 3.108, 21.629], [3.932, 7.309, 16.376], [5.339, 6.3, 17.602], [8.963, 8.355, 23.583], [1.692, 8.415, 18.001], [10.26, 3.104, 23.211], [2.349, 8.356, 22.11], [5.012, 3.104, 23.213], [6.484, 10.104, 21.821], [6.656, 1.508, 18.17], [5.722, 9.254, 11.919], [9.012, 6.603, 21.626], [9.154, 10.237, 19.469], [8.963, 1.357, 23.583], [10.26, 6.603, 23.211], [10.261, 10.103, 23.212], [7.597, 1.354, 22.108], [1.368, 4.929, 18.334], [5.3, 8.388, 19.998], [3.948, 3.081, 19.483], [7.401, 10.178, 14.91], [9.012, 10.103, 21.626], [3.714, 8.357, 23.587], [6.552, 4.82, 18.328], [5.36, 3.167, 17.8], [3.714, 4.861, 23.587], [2.348, 4.857, 22.112], [4.157, 6.803, 19.529], [8.346, 8.359, 19.851], [0.904, 4.854, 23.634], [3.714, 1.357, 23.586], [8.964, 4.856, 23.584], [1.235, 6.606, 21.822], [0.316, 6.808, 18.307], [9.014, 3.104, 21.625], [6.157, 8.353, 23.631], [5.146, 1.175, 19.451], [6.485, 3.104, 21.822], [3.592, 6.369, 14.638], [5.011, 10.103, 23.212], [1.307, 1.512, 18.066], [2.579, 4.737, 19.947], [6.156, 1.354, 23.634], [2.145, 8.267, 16.092], [1.234, 3.104, 21.824], [1.235, 10.106, 21.823], [7.598, 4.854, 22.108], [10.379, 1.414, 19.517], [2.347, 1.356, 22.112], [9.183, 6.485, 19.469], [0.004, 9.543, 18.15], [7.597, 8.355, 22.108], [3.917, 10.026, 19.533], [10.404, 4.84, 19.83], [7.897, 3.159, 17.897], [3.763, 10.105, 21.628], [5.011, 6.603, 23.212], [6.484, 6.604, 21.821], [3.763, 6.607, 21.627], [7.845, 1.429, 19.951], [7.987, 6.264, 17.901], [0.906, 8.354, 23.635], [8.015, 10.475, 17.834], [1.58, 4.798, 15.666], [9.268, 3.165, 19.474], [5.132, 4.909, 19.758], [7.845, 4.798, 19.978], [0.906, 1.354, 23.635], [2.788, 6.407, 17.931], [6.156, 4.853, 23.633], [4.777, 0.14, 14.315], [2.52, 8.319, 19.986], [6.688, 8.364, 17.902], [6.969, 0.948, 12.703], [9.654, 10.014, 15.772], [2.664, 1.448, 20.012], [5.466, 1.148, 9.328], [2.568, 7.683, 9.946], [5.437, 8.482, 15.63], [2.645, 3.088, 17.903], [5.634, 0.47, 16.737], [0.078, 3.399, 17.842], [4.093, 2.177, 15.511], [3.986, 8.51, 13.257], [10.112, 3.335, 15.424], [2.5, 10.393, 18.058], [0.64, 1.292, 16.223]]}, "structure_after_r2SCAN": {"cell_angstrom": [10.5, 10.5, 29.0], "elements": "O Si O Si O O O O O O Si O Si O O O O Si O Si O O O Si O O Si O O O O Si Si Si O O Si O Si O O O O O O O Si Si Si O Si O Si Si O Si O O O O Si O Si Si O O O O O O Si O O Hf O O Hf Hf Hf Hf O Hf O O Hf O Hf Hf Hf Hf O Hf O O O Hf O O Hf Hf O O O O O O O O O O O Hf Hf O O O O O Hf O Hf Hf O Hf Hf O O O Hf O O O O O O O Hf O O O O O O O Sr Sr Sr O Li Li O O O O Sr Sr Sr O O", "tags": "011100111010010010100100011001100000111000110001110100000111101111111011211212222112122221111221122112222122121211212221211211122221121111121211111111111111111", "positions_angstrom": [[3.092, 1.121, 7.731], [9.784, 8.621, 11.578], [5.544, 5.844, 9.467], [6.234, 10.163, 15.169], [2.183, 6.984, 5.939], [3.866, 6.94, 7.98], [1.901, 2.225, 9.711], [10.015, 8.142, 10.047], [2.449, 0.781, 11.877], [9.058, 6.115, 8.649], [1.752, 9.95, 11.224], [5.565, 9.463, 7.572], [1.804, 0.98, 8.696], [0.32, 5.756, 10.633], [3.583, 2.873, 5.916], [0.832, 9.074, 6.578], [9.249, 2.719, 10.78], [8.568, 6.41, 7.138], [1.812, 10.141, 9.599], [7.041, 9.083, 8.134], [3.903, 4.361, 8.214], [9.802, 4.66, 12.739], [1.005, 6.893, 8.251], [4.42, 4.039, 6.699], [9.868, 6.897, 6.249], [4.62, 8.588, 17.631], [6.909, 8.526, 11.242], [9.535, 0.22, 5.57], [8.294, 2.97, 8.199], [1.101, 3.035, 12.035], [2.443, 8.585, 11.552], [8.001, 0.454, 6.102], [0.483, 0.132, 6.304], [3.167, 1.306, 6.125], [6.786, 10.088, 5.365], [8.024, 4.979, 6.516], [2.708, 5.37, 14.214], [5.406, 4.966, 11.92], [4.66, 3.698, 12.566], [7.524, 7.674, 7.38], [7.779, 2.079, 5.924], [0.487, 0.898, 7.751], [7.032, 8.899, 9.681], [9.485, 2.168, 13.409], [7.997, 10.326, 7.632], [5.934, 3.531, 6.906], [3.774, 6.914, 6.336], [7.925, 3.077, 9.844], [2.307, 2.305, 11.286], [0.232, 9.921, 11.861], [7.532, 3.424, 6.848], [3.414, 4.006, 13.616], [3.947, 5.738, 9.087], [5.308, 9.598, 5.975], [4.627, 8.132, 5.624], [0.841, 7.464, 6.727], [4.285, 0.281, 5.558], [6.673, 2.163, 10.21], [5.65, 2.793, 13.377], [10.088, 7.372, 12.575], [9.963, 3.088, 12.201], [4.343, 5.45, 5.871], [10.36, 6.682, 9.402], [6.4, 5.561, 10.793], [7.617, 4.596, 10.362], [1.606, 5.854, 13.11], [3.807, 2.942, 11.321], [2.983, 5.935, 10.271], [8.304, 9.165, 11.858], [1.712, 0.873, 5.493], [0.252, 5.909, 12.254], [7.037, 6.921, 11.397], [4.413, 3.263, 21.256], [4.564, 7.286, 16.04], [6.04, 6.392, 17.164], [9.614, 8.509, 23.21], [2.38, 8.6, 17.621], [10.91, 3.258, 22.839], [2.999, 8.511, 21.738], [5.662, 3.259, 22.84], [7.134, 10.259, 21.448], [7.289, 1.614, 17.83], [5.726, 9.298, 11.911], [9.663, 6.758, 21.253], [9.803, 10.412, 19.102], [9.613, 1.511, 23.21], [10.91, 6.758, 22.838], [10.912, 10.258, 22.839], [8.247, 1.509, 21.735], [2.014, 5.03, 17.971], [6.003, 8.537, 19.543], [4.573, 3.212, 19.126], [7.711, 10.415, 14.599], [9.662, 10.258, 21.253], [4.364, 8.512, 23.214], [7.201, 4.924, 17.955], [5.991, 3.258, 17.443], [4.364, 5.015, 23.214], [2.998, 5.012, 21.739], [4.806, 6.942, 19.172], [9.011, 8.523, 19.42], [1.555, 5.009, 23.261], [4.364, 1.512, 23.213], [9.614, 5.01, 23.211], [1.885, 6.761, 21.45], [0.97, 7.065, 17.976], [9.664, 3.259, 21.252], [6.807, 8.508, 23.258], [5.797, 1.366, 19.169], [7.136, 3.258, 21.45], [3.964, 6.383, 14.324], [5.662, 10.258, 22.84], [1.861, 1.52, 17.789], [3.228, 4.878, 19.598], [6.806, 1.508, 23.261], [2.802, 8.376, 15.713], [1.885, 3.259, 21.451], [1.885, 10.261, 21.45], [8.248, 5.009, 21.735], [10.984, 1.586, 19.308], [2.997, 1.51, 21.739], [9.848, 6.647, 19.083], [0.87, 9.93, 17.96], [8.247, 8.509, 21.735], [4.631, 10.171, 19.116], [11.044, 5.011, 19.438], [8.551, 3.275, 17.477], [4.413, 10.26, 21.255], [5.661, 6.758, 22.839], [7.134, 6.758, 21.448], [4.414, 6.762, 21.254], [8.452, 1.561, 19.566], [8.686, 6.331, 17.503], [1.556, 8.509, 23.262], [8.775, 10.685, 17.394], [1.965, 5.0, 15.597], [9.9, 3.321, 19.134], [5.783, 5.047, 19.37], [8.477, 4.936, 19.603], [1.556, 1.508, 23.263], [3.448, 6.478, 17.599], [6.806, 5.008, 23.261], [5.044, 0.277, 14.295], [3.199, 8.507, 19.609], [7.408, 8.472, 17.432], [6.937, 1.011, 12.47], [10.051, 10.525, 14.977], [3.272, 1.568, 19.623], [4.82, 2.55, 9.601], [2.677, 7.686, 10.004], [5.944, 8.539, 15.25], [3.268, 3.233, 17.568], [6.179, 0.328, 16.683], [0.734, 3.434, 17.594], [4.245, 2.222, 15.449], [3.929, 8.829, 13.34], [10.446, 3.536, 15.385], [3.314, 10.618, 17.581], [1.273, 1.489, 15.879]]}, "run_times": ["melt and quench of 2 cells with the learned potential PET-MAD, 64 runs (159 atoms): 2,457 to 6,247 s each on 4 vCPUs (AMD EPYC, Intel Xeon).", "r²SCAN relaxation, 128 runs (159 atoms): 148 to 805 s each on 16 vCPUs (AMD EPYC, Intel Xeon).", "HSE06 single point, 4 runs (159 atoms): 485 to 818 s each on 16 vCPUs (AMD EPYC, Intel Xeon)."]}